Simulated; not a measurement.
{"formula": "Li3UTe4", "space_group": "P2/c", "property": "band gap", "method": {"name": "HSE06, without phonons or spin–orbit coupling", "program": "dft", "known_error": "We have no test on such magnets, and in our tests on four magnetic dioxides of actinides HSE06 missed the measured gap by 0.3 eV on average."}, "notes": ["Whether the gap is direct is judged in the zone of the magnetic cell, which is twice as large as the crystal's primitive cell and folds its bands.", "Spin–orbit coupling, which is left out, splits a partly filled f shell, and may change this gap markedly.", "The remaining notes are on the crystal's structure and ground state.", "A partly filled 5f shell has several states in r²SCAN, and a calculation can end in one that is up to 0.1 eV per atom above the lowest, with another gap and another ranking of the magnetic orders.", "The ground state's moments on uranium are the spins alone, without the orbital moments that spin–orbit coupling brings. The real moments on uranium, and their order, may be quite different, or they may vanish.", "r²SCAN+rVV10 can choose the wrong magnetic order, or give one to a crystal that really has none."], "caution": "The crystal's structure or ground state is in some doubt; see the notes after the results.", "structure": {"cell": {"a": 7.314, "b": 8.528, "c": 7.408, "beta": 110.04}, "sites": [["Li", "2e", 0, 0.1175, 0.25], ["Li", "2e", 0, 0.6364, 0.25], ["Li", "2f", 0.5, 0.8843, 0.25], ["U", "2f", 0.5, 0.3579, 0.25], ["Te", "4g", 0.243, 0.124, 0.0045], ["Te", "4g", 0.2548, 0.3822, 0.501]], "relaxed_in": "r²SCAN+rVV10", "starting_structure": "a calculated one from the Alexandria database"}, "values": {"band_gap_eV": 0.83, "gap_type": "indirect, but nearly direct", "least_direct_gap_eV": 0.86, "band_gap_with_spin_orbit_eV": null}, "ground_state": {"method": "r²SCAN+rVV10", "program": "dft", "energy_above_hull_meV_per_atom": 70, "band_gap_eV": 0.53, "band_gap_with_spin_orbit_eV": 0.47, "magnetic_order": "antiferromagnetic", "kind_of_order_is_decided_in_this_method": false}, "notes_on_the_results": {"notes": ["HSE06 with spin–orbit coupling isn't set up here for magnets. The change that the coupling makes in r²SCAN+rVV10 would leave a gap of 0.77 eV, but what it does to this partly filled shell there needn't hold in HSE06.", "The remaining notes are on the crystal's structure and ground state.", "The ground state's band edges weren't searched for again with spin–orbit coupling, so its gap with that may be too wide.", "Its orders lie further apart than couplings of spins could put them, mostly by their fillings of the 5f orbitals, so the order is in doubt."]}, "run_times": {"this_property": ["HSE06 single point with band energies, 2 runs (32 atoms, 12 k-points, bands at 6 k-points, spin-polarised): 24 to 34 min each on 32 vCPUs (Intel Xeon).", "PBEsol+U single point, 2 runs (32 atoms, 4 k-points, spin-polarised): 63 s to 1.7 min each on 4 vCPUs (Intel Xeon).", "PBEsol+U search for the lowest filling of the orbitals (32 atoms, 4 k-points, spin-polarised, light settings): 12 min on 4 vCPUs (Intel Xeon).", "Together these used 32 vCPU-hours."]}}